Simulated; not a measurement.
{"formula": "VMn4Ga", "space_group": "C2/m", "property": "altermagnetism and spin splitting", "method": {"name": "r²SCAN", "program": "dft", "known_error": "Its classing of a given order agreed with a second analysis for all 137 antiferromagnets in our tests, so it is as sure as the calculated order and structure."}, "notes": ["The remaining notes are on the crystal's structure and ground state.", "r²SCAN can give a metal moments that are too large, or that the real one lacks, and can choose the wrong order.", "r²SCAN's large moments on Mn made several metals' volumes over 5% too large in our tests."], "values": {"is_altermagnet": false, "largest_spin_moment_within_a_sphere_μB": 3.63}, "structure": {"cell": {"a": 9.648, "b": 3.134, "c": 5.981, "beta": 108.17}, "sites": [["V", "2a", 0, 0, 0], ["Mn", "4i", 0.3335, 0, 0.6717], ["Mn", "4i", 0.3319, 0, 0.1615], ["Ga", "2c", 0, 0, 0.5]], "relaxed_in": "r²SCAN", "starting_structure": "a calculated one from the Alexandria database"}, "ground_state": {"method": "r²SCAN", "program": "dft", "energy_above_hull_meV_per_atom": 17, "magnetic_order": "antiferromagnetic"}, "notes_on_the_results": {"notes": ["In the calculated order, spins are opposed in all of the Mn2–Mn2 pairs at 2.60 Å and in all of the Mn1–V pairs at 2.63 Å. An element's sites are numbered as they come in the structure. The real crystal's pattern can be another.", "It isn't an altermagnet, since a translation takes one spin's atoms to the other's, which makes the two spins' bands the same at every k-point. None of the orders that were searched is one."]}}